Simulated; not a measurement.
{"material": "amorphous SiO₂/largely crystalline HfO₂ with an oxide layer of 75% Ge and 25% Y", "family": "dipole layers between amorphous silica and largely crystalline hafnia", "design": {"dopant": "Ge", "codopant": "Y", "share": 25}, "added_cations_1e14_per_cm2": {"Ge": 5.44, "Y": 1.81}, "method": "Learned potentials made this structure. NEP89 quenched the two films, and PET-MAD relaxed them, and then, with every mass set to 25 u, melted the middle of the stack at 5000 K, held it at 3200 K for 4.5 ps, cooled it to 1400 K in 9 ps and then to 100 K, and relaxed it. r²SCAN at 500 eV (PAW, Γ point, dipole correction) then relaxed it for up to 12 steps, towards 0.12 eV/Å. Atoms tagged 0 stayed where the potentials put them, and those tagged 2 moved as one body. The undoped stacks' and crystalline oxides' values were calculated beforehand in the DFT code, with the same PAW files. A threshold shift is the vacuum step of a blank, which is the same stack with a layer of HfO₂, less this stack's.", "check_against_measurements": "This method missed its check: for six elements, differences between mean shifts were 0.32 V off, where 0.25 was allowed and predicting no change gives 0.44. That supports a large change's direction, and not its size. The other quantities are unchecked. No measured shift was compared for Ge. Measured with Y alone, in other stacks: −0.14 V for 0.1 nm of its oxide, and −0.22 V for 0.7 nm (Zheng et al., IEEE Transactions on Electron Devices, 2022).", "limits": "There is no silicon channel, gate metal or fixed charge, and the layer was put at the interface by hand. The potentials have no explicit long-range electrostatics. PET-MAD's energies favour large dipoles more than r²SCAN's do, so it probably exaggerates differences between layers. The slab's free faces can set its gap. The melt's height is fixed by an assumed volume for each oxide, which the added thickness mostly repeats.", "note": "This is one small glass. Its step scatters from glass to glass by 0.6 to 1.2 V, depending on the layer, so only the mean of many is a prediction. A state's shares are as the DFT code divides it among the atoms, and another division would give other shares.", "zero_of_the_shifts": "The blank only adds HfO₂ to HfO₂, which should shift nothing, yet its vacuum step lies 0.26 ± 0.05 V from that of the stack with no layer, for an unknown cause. So the zero of these shifts is unsure by about that much, and those from the blank were mostly more negative than the measured ones. This layer's mean shift is negative from the blank and positive from the stack with no layer, so the calculation doesn't show which way it moves a threshold.", "threshold_shift_of_all_cells_V": {"mean": -0.084, "standard_error": 0.071, "cells": 126, "mean_from_the_stack_with_no_layer": 0.177}, "r2SCAN": {"vacuum_step_hafnia_less_silica_eV": -2.157, "slab_gap_eV": 3.598, "highest_filled_state_shares": {"O": 0.95, "Si": 0.04, "Hf": 0.0, "Ge": 0.0, "Y": 0.01}, "lowest_empty_state_shares": {"O": 0.48, "Si": 0.0, "Hf": 0.32, "Ge": 0.19, "Y": 0.0}, "threshold_shift_V": 0.792, "largest_force_left_eV_per_angstrom": 0.118, "dopants": {"Ge": {"effective_coordination_number": 4.32, "oxygen_bond_angstrom": 1.793, "share_of_its_oxygens_on_Si": 0.08, "share_of_its_oxygens_on_Hf": 0.79}, "Y": {"effective_coordination_number": 4.63, "oxygen_bond_angstrom": 2.24, "share_of_its_oxygens_on_Si": 0.6, "share_of_its_oxygens_on_Hf": 0.5}}, "Si_O_Si_bridges": 44, "oxygens_on_one_Si": 8, "O_O_bonds": 0}, "structure_from_the_learned_potentials": {"cell_angstrom": [10.5, 10.5, 29.0], "elements": "O O O O O Si Si O Si Si Si Si O O O O O O Si O O O Si O Si Si O Si Si O O O O O O Si O O O O Si O O O O Si Si Si O O O Si Si Si O O O O O O O Si O O O Si O O Si Si O O Hf O O O Hf Hf O O O O Hf O O Hf O O Hf O Hf O O O Hf O O O O O Hf Hf O O O O O O O Hf O O O O O O O Hf Hf Hf Hf O O O O O Hf O O Hf Hf O O Hf Hf O O Hf Hf O Hf Hf O O Ge Ge O O Ge O O O O Ge O O O Y O Y O Ge O O O O Ge", "tags": "00011101110100101100001110110011101000110001010010101100001001111000111112211211212111211122221112222112222221121112112221112222221211211211122111111111111111111111111", "positions_angstrom": [[0.65, 7.372, 8.671], [7.923, 1.244, 8.9], [8.606, 9.774, 5.887], [3.634, 3.558, 10.668], [2.551, 10.415, 11.434], [7.896, 6.69, 10.112], [7.054, 9.508, 6.33], [6.705, 6.66, 11.168], [8.152, 2.827, 9.271], [9.027, 6.891, 14.792], [3.577, 5.791, 7.262], [3.202, 0.467, 12.82], [9.646, 9.429, 8.195], [1.666, 3.479, 5.335], [8.845, 8.013, 10.132], [0.365, 2.667, 7.433], [10.298, 3.971, 12.258], [0.917, 6.339, 12.195], [6.63, 6.561, 7.065], [2.725, 1.775, 6.957], [2.504, 6.864, 6.663], [7.392, 6.573, 8.51], [3.754, 3.442, 12.299], [0.795, 1.665, 11.217], [6.803, 3.124, 12.03], [6.426, 0.661, 8.637], [5.698, 0.481, 10.086], [9.978, 5.572, 12.067], [10.016, 9.482, 6.627], [9.395, 3.806, 5.562], [9.598, 2.902, 9.887], [9.084, 5.645, 10.705], [4.756, 0.085, 12.631], [0.58, 0.2, 6.444], [6.89, 9.394, 11.97], [1.262, 1.297, 7.446], [8.175, 3.65, 7.875], [7.003, 2.709, 5.636], [7.129, 3.408, 10.441], [3.158, 6.101, 11.015], [0.353, 3.848, 6.286], [1.536, 0.612, 8.875], [5.041, 6.431, 7.354], [6.932, 1.525, 12.196], [3.737, 4.37, 6.516], [2.508, 6.114, 12.489], [5.783, 1.675, 5.945], [3.136, 2.977, 5.951], [4.648, 9.612, 17.557], [4.432, 2.27, 5.218], [3.133, 2.089, 12.904], [7.929, 3.869, 6.289], [2.751, 4.811, 10.116], [1.312, 0.308, 10.471], [6.676, 9.743, 7.903], [6.801, 7.912, 6.16], [5.627, 1.62, 7.58], [6.175, 0.134, 5.504], [5.068, 8.552, 14.771], [0.434, 5.36, 6.903], [0.163, 8.031, 6.21], [10.173, 8.51, 9.398], [0.419, 9.458, 10.482], [7.737, 3.902, 13.138], [3.136, 7.27, 13.384], [0.928, 6.899, 7.116], [2.892, 5.455, 8.694], [7.207, 5.324, 6.178], [6.092, 0.223, 11.68], [0.258, 3.162, 10.924], [1.26, 4.204, 10.196], [8.0, 8.153, 14.513], [4.971, 6.035, 16.38], [1.635, 0.077, 21.769], [10.38, 8.182, 23.779], [6.892, 6.508, 20.16], [5.09, 0.227, 19.484], [3.383, 1.493, 22.252], [5.493, 4.317, 17.519], [8.5, 6.828, 18.361], [6.884, 0.123, 23.724], [10.301, 0.266, 15.407], [10.381, 6.742, 22.256], [1.716, 7.152, 18.327], [1.243, 5.884, 15.187], [8.659, 5.18, 19.676], [5.131, 7.856, 21.965], [3.386, 1.871, 16.514], [10.297, 7.858, 18.309], [2.468, 10.434, 14.207], [5.132, 9.33, 23.354], [8.643, 5.328, 21.77], [3.382, 0.124, 23.725], [8.629, 7.854, 21.968], [10.376, 2.764, 18.461], [0.042, 9.287, 19.667], [6.906, 3.998, 19.655], [6.878, 8.182, 23.782], [5.132, 2.608, 21.962], [6.883, 5.372, 23.724], [5.132, 4.079, 23.353], [8.795, 9.642, 15.801], [5.231, 6.671, 18.394], [10.385, 5.373, 23.729], [3.382, 5.374, 23.727], [3.383, 8.184, 23.78], [8.643, 0.076, 21.77], [1.634, 5.326, 21.77], [10.384, 0.122, 23.727], [1.663, 0.974, 15.917], [3.385, 1.178, 20.124], [8.632, 2.605, 21.967], [3.399, 6.238, 20.21], [8.996, 9.387, 17.765], [1.098, 4.428, 17.783], [1.631, 7.855, 21.969], [6.589, 7.775, 16.813], [1.675, 5.395, 19.573], [3.38, 6.744, 22.254], [6.88, 6.743, 22.256], [1.632, 9.329, 23.355], [5.303, 1.889, 18.262], [6.803, 9.206, 19.346], [10.327, 1.316, 20.116], [5.137, 0.08, 21.769], [10.384, 2.932, 23.776], [8.632, 9.328, 23.354], [6.88, 2.934, 23.778], [1.635, 2.605, 21.965], [1.634, 4.078, 23.354], [8.621, 0.029, 19.548], [3.384, 2.933, 23.779], [3.478, 7.367, 16.496], [5.112, 5.115, 19.689], [6.881, 1.495, 22.254], [10.472, 4.021, 19.993], [5.99, 5.582, 14.726], [8.636, 4.078, 23.354], [1.624, 0.152, 19.665], [8.829, 4.046, 17.991], [7.136, 2.867, 17.858], [10.384, 1.492, 22.253], [5.133, 5.329, 21.768], [6.898, 1.078, 20.109], [3.05, 8.473, 17.839], [7.369, 4.421, 14.772], [3.414, 4.535, 16.34], [3.462, 3.943, 19.063], [4.031, 3.107, 17.534], [10.397, 6.54, 20.0], [2.898, 4.61, 13.054], [7.194, 3.104, 15.881], [0.973, 2.882, 15.67], [6.838, 7.584, 18.622], [10.054, 7.787, 15.791], [1.241, 1.288, 18.008], [8.53, 5.538, 15.538], [1.92, 7.992, 14.979], [5.334, 3.579, 12.545], [6.208, 7.72, 12.991], [6.977, 10.468, 16.026], [1.623, 4.466, 16.041], [1.828, 9.407, 16.906], [8.67, 1.516, 18.153], [9.22, 6.368, 13.27], [3.161, 9.244, 19.433], [5.738, 9.258, 16.162]]}, "structure_after_r2SCAN": {"cell_angstrom": [10.5, 10.5, 29.0], "elements": "O O O O O Si Si O Si Si Si Si O O O O O O Si O O O Si O Si Si O Si Si O O O O O O Si O O O O Si O O O O Si Si Si O O O Si Si Si O O O O O O O Si O O O Si O O Si Si O O Hf O O O Hf Hf O O O O Hf O O Hf O O Hf O Hf O O O Hf O O O O O Hf Hf O O O O O O O Hf O O O O O O O Hf Hf Hf Hf O O O O O Hf O O Hf Hf O O Hf Hf O O Hf Hf O Hf Hf O O Ge Ge O O Ge O O O O Ge O O O Y O Y O Ge O O O O Ge", "tags": "00011101110100101100001110110011101000110001010010101100001001111000111112211211212111211122221112222112222221121112112221112222221211211211122111111111111111111111111", "positions_angstrom": [[0.65, 7.372, 8.671], [7.923, 1.244, 8.9], [8.606, 9.774, 5.887], [3.677, 3.389, 10.603], [2.638, 10.353, 11.288], [7.956, 6.628, 10.064], [7.054, 9.508, 6.33], [6.779, 6.507, 11.122], [8.155, 2.817, 9.246], [8.976, 6.878, 14.547], [3.577, 5.791, 7.262], [3.246, 0.377, 12.693], [9.646, 9.429, 8.195], [1.666, 3.479, 5.335], [8.861, 7.977, 10.138], [0.365, 2.667, 7.433], [10.389, 3.964, 12.211], [1.036, 6.302, 11.982], [6.63, 6.561, 7.065], [2.725, 1.775, 6.957], [2.504, 6.864, 6.663], [7.392, 6.573, 8.51], [3.756, 3.298, 12.24], [0.791, 1.584, 11.235], [6.807, 3.053, 11.912], [6.426, 0.661, 8.637], [5.658, 0.504, 10.052], [10.08, 5.547, 11.911], [10.016, 9.482, 6.627], [9.395, 3.806, 5.562], [9.573, 2.862, 9.93], [9.18, 5.582, 10.557], [4.82, 0.117, 12.57], [0.58, 0.2, 6.444], [6.874, 9.321, 11.79], [1.262, 1.297, 7.446], [8.175, 3.65, 7.875], [7.003, 2.709, 5.636], [7.054, 3.386, 10.334], [3.347, 5.902, 10.993], [0.353, 3.848, 6.286], [1.536, 0.612, 8.875], [5.041, 6.431, 7.354], [7.045, 1.463, 12.096], [3.737, 4.37, 6.516], [2.579, 5.974, 12.401], [5.783, 1.675, 5.945], [3.136, 2.977, 5.951], [4.521, 9.611, 17.22], [4.432, 2.27, 5.218], [3.074, 1.981, 12.863], [7.929, 3.869, 6.289], [2.828, 4.672, 10.054], [1.323, 0.262, 10.441], [6.676, 9.743, 7.903], [6.801, 7.912, 6.16], [5.627, 1.62, 7.58], [6.175, 0.134, 5.504], [4.963, 8.615, 14.452], [0.434, 5.36, 6.903], [0.163, 8.031, 6.21], [10.17, 8.498, 9.39], [0.421, 9.426, 10.49], [7.764, 3.927, 12.904], [3.231, 7.116, 13.297], [0.928, 6.899, 7.116], [2.892, 5.455, 8.694], [7.207, 5.324, 6.178], [6.138, 0.195, 11.598], [0.293, 3.088, 10.902], [1.332, 4.068, 10.133], [7.935, 8.11, 14.222], [4.811, 6.016, 15.976], [1.529, -0.004, 21.318], [10.274, 8.101, 23.329], [6.771, 6.444, 19.723], [4.973, 0.171, 19.072], [3.277, 1.412, 21.802], [5.375, 4.286, 17.105], [8.393, 6.806, 17.954], [6.778, 0.042, 23.273], [10.233, 0.198, 15.013], [10.275, 6.661, 21.805], [1.622, 7.074, 17.943], [1.115, 5.884, 14.816], [8.555, 5.134, 19.232], [5.025, 7.775, 21.515], [3.303, 1.858, 16.048], [10.202, 7.818, 17.866], [2.442, 10.261, 13.995], [5.026, 9.248, 22.904], [8.537, 5.247, 21.319], [3.276, 0.043, 23.275], [8.523, 7.773, 21.517], [10.26, 2.728, 18.035], [-0.068, 9.228, 19.252], [6.791, 3.944, 19.244], [6.772, 8.101, 23.331], [5.026, 2.527, 21.512], [6.777, 5.292, 23.274], [5.026, 3.998, 22.902], [8.67, 9.656, 15.422], [5.116, 6.627, 17.967], [10.279, 5.292, 23.279], [3.276, 5.293, 23.276], [3.277, 8.103, 23.329], [8.537, -0.005, 21.319], [1.528, 5.245, 21.32], [10.278, 0.041, 23.276], [1.55, 0.98, 15.541], [3.259, 1.116, 19.68], [8.526, 2.524, 21.516], [3.298, 6.167, 19.771], [8.88, 9.357, 17.372], [0.965, 4.391, 17.352], [1.525, 7.774, 21.518], [6.483, 7.806, 16.439], [1.569, 5.32, 19.137], [3.274, 6.663, 21.804], [6.774, 6.662, 21.805], [1.526, 9.248, 22.904], [5.16, 1.854, 17.859], [6.702, 9.157, 18.965], [10.24, 1.25, 19.673], [5.031, -0.0, 21.318], [10.278, 2.851, 23.326], [8.526, 9.247, 22.904], [6.774, 2.852, 23.328], [1.529, 2.524, 21.515], [1.528, 3.997, 22.904], [8.524, -0.026, 19.114], [3.278, 2.852, 23.328], [3.368, 7.388, 16.13], [4.995, 5.047, 19.242], [6.775, 1.414, 21.803], [10.358, 3.955, 19.574], [5.936, 5.594, 14.392], [8.529, 3.997, 22.903], [1.514, 0.074, 19.197], [8.703, 3.99, 17.579], [7.018, 2.771, 17.503], [10.277, 1.411, 21.802], [5.027, 5.248, 21.318], [6.799, 1.053, 19.65], [2.934, 8.393, 17.526], [7.301, 4.426, 14.506], [3.287, 4.523, 15.935], [3.328, 3.886, 18.627], [3.93, 3.073, 17.101], [10.286, 6.466, 19.56], [2.882, 4.463, 12.987], [7.079, 3.062, 15.533], [0.85, 2.855, 15.243], [6.73, 7.55, 18.217], [9.977, 7.776, 15.555], [1.155, 1.289, 17.578], [8.448, 5.535, 15.276], [1.816, 8.015, 14.646], [5.334, 3.392, 12.522], [6.061, 7.662, 12.763], [6.876, 10.512, 15.718], [1.503, 4.439, 15.617], [1.661, 9.366, 16.695], [8.586, 1.46, 17.72], [9.342, 6.399, 13.066], [3.077, 9.148, 19.118], [5.63, 9.3, 15.84]]}, "run_times": ["melt and quench of 2 cells with the learned potential PET-MAD, 64 runs (167 atoms): 2,322 to 6,673 s each on 4 vCPUs (AMD EPYC, Intel Xeon).", "r²SCAN relaxation, 127 runs (167 atoms): 107 to 737 s each on 16 vCPUs (AMD EPYC, Intel Xeon).", "HSE06 single point, 4 runs (167 atoms): 471 to 529 s each on 16 vCPUs (AMD EPYC)."]}